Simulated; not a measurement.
{"formula": "La2Pd4InSn3", "space_group": "P-4m2", "property": "Bader charges", "method": {"name": "r²SCAN, with Bader's analysis of the density", "program": "our DFT code", "known_error": "In our tests on over 100 crystals, our DFT code's and VASP's mean charges of an element differed by 0.01 e in the median, and by about 0.3 e at most, in perchlorates, where our DFT code's match a calculation with all the electrons."}, "notes": ["Sites are numbered by element in the order of the structure's list, and are given only where an element's atoms differ by 0.05 e or more.", "A Bader charge is not an oxidation state: in a salt it's usually smaller, and in an alloy it also counts how the atoms share the space.", "Our own script averages the atoms' charges, and gives any maximum of the density on a bond between two like atoms of a non-metal or metalloid to those atoms.", "Electrons between the atoms, as in an electride, count as an atom's unless the density has a maximum there.", "The values leave out spin–orbit coupling."], "structure": {"cell": {"a": 4.604, "c": 10.723}, "sites": [["La", "2g", 0, 0.5, 0.2424], ["Pd", "1a", 0, 0, 0], ["Pd", "1b", 0.5, 0.5, 0], ["Pd", "2g", 0, 0.5, 0.6309], ["In", "1c", 0.5, 0.5, 0.5], ["Sn", "1d", 0, 0, 0.5], ["Sn", "2g", 0, 0.5, 0.8737]], "relaxed_in": "r²SCAN", "starting_structure": "a calculated one from the Alexandria database"}, "values": {"mean_charges_e": {"La": 1.61, "Pd": -0.94, "In": 0.25, "Sn": 0.09}, "charges_of_unlike_sites_e": {"Pd1": -0.8, "Pd2": -0.8, "Pd3": -1.07}, "mean_basin_volumes_Å3": {"La": 23.6, "Pd": 22.8, "In": 21.0, "Sn": 22.7}}, "ground_state": {"method": "r²SCAN", "program": "our DFT code", "energy_above_hull_meV_per_atom": 0, "magnetic_order": "none"}, "run_times": {"this_property": ["Our DFT code, r²SCAN single point with Bader charges (10 atoms, 384 k-points): 47 s on 4 vCPUs (AMD EPYC)."]}}